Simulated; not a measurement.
{"formula": "HfZr2Ni4Bi2Sb2", "space_group": "I-42m", "property": "orbital make-up of the electronic states", "method": {"name": "r²SCAN, with Löwdin's projections of the states", "program": "our DFT code", "known_error": "In our tests on 61 crystals, our DFT code and VASP agreed within 0.05 eV on a centre and 1 point on a share nine times in ten, but another choice of orbitals often changes a share by 10 to 60% of itself, and typically moves a centre by 0.1 eV, or by 0.3 for an early metal's d and 0.7 for a metal's p."}, "notes": ["Our DFT code projects the states on free atoms' orbitals, made orthogonal by Löwdin's method, and our own script averages over energy, so counts and shares are approximate.", "A shell's centre is the mean energy of the middle 80% of its filled states, over all its element's atoms, and its marks are the means around their 10% and 90% points. Its count includes its share of the bonds, so a formally empty shell has one too.", "The shares of the highest filled and the lowest empty state are means over any states that are degenerate with them. Those within 0.3 eV can differ, since a flatter band nearby can outweigh that state.", "The rest of the states lies in shells that aren't named, such as most elements' outer s, or in no orbital, as between the atoms. Most metals' empty p shells aren't projected on, so their neighbours' counts and shares take in part of that weight.", "These states are calculated without spin–orbit coupling, which would split Bi 6p, Hf 5d and Sb 5p.", "The remaining notes are on the crystal's structure and ground state.", "Without spin–orbit coupling, the gap in r²SCAN of a compound of Pb, Bi or Po can be far wider than the real one, as it is in PbTe and Bi₂Te₃."], "values": {"filled_shells": {"Hf 5d": {"electrons_per_atom": 3.1, "centre_eV": -2.36, "lower_mark_eV": -6.5, "upper_mark_eV": -0.5}, "Zr 4d": {"electrons_per_atom": 3.2, "centre_eV": -2.42, "lower_mark_eV": -6.0, "upper_mark_eV": -0.5}, "Ni 3d": {"electrons_per_atom": 8.9, "centre_eV": -2.03, "lower_mark_eV": -3.3, "upper_mark_eV": -1.0}, "Bi 6s": {"electrons_per_atom": 1.6, "centre_eV": -11.26, "lower_mark_eV": -11.8, "upper_mark_eV": -8.6}, "Bi 6p": {"electrons_per_atom": 3.7, "centre_eV": -2.87, "lower_mark_eV": -5.1, "upper_mark_eV": -0.7}, "Sb 5s": {"electrons_per_atom": 1.5, "centre_eV": -10.04, "lower_mark_eV": -10.4, "upper_mark_eV": -6.8}, "Sb 5p": {"electrons_per_atom": 3.7, "centre_eV": -3.42, "lower_mark_eV": -5.2, "upper_mark_eV": -0.9}}, "shares_within_0.3_eV_of_the_valence_band_top_percent": {"Zr 4d": 38, "Bi 6p": 24, "Ni 3d": 15, "Hf 5d": 11, "Sb 5p": 4, "the rest": 8}, "shares_within_0.3_eV_of_the_conduction_band_bottom_percent": {"Ni 3d": 39, "Zr 4d": 30, "Sb 5p": 11, "Hf 5d": 7, "Bi 6p": 6, "Bi 6s": 2, "the rest": 6}, "shares_of_the_highest_filled_state_percent": {"Zr 4d": 42, "Bi 6p": 38, "Ni 3d": 12, "the rest": 8}, "shares_of_the_lowest_empty_state_percent": {"Ni 3d": 47, "Zr 4d": 25, "Sb 5p": 12, "Bi 6s": 5, "Sb 5s": 1, "the rest": 9}}, "structure": {"cell": {"a": 6.109, "c": 12.193}, "sites": [["Hf", "2a", 0, 0, 0], ["Zr", "4d", 0, 0.5, 0.25], ["Ni", "8i", 0.2371, 0.2371, 0.1327], ["Bi", "4c", 0, 0.5, 0], ["Sb", "4e", 0, 0, 0.2616]], "relaxed_in": "r²SCAN", "starting_structure": "a calculated one from the Open Quantum Materials Database"}, "ground_state": {"method": "r²SCAN", "program": "our DFT code", "energy_above_hull_meV_per_atom": 0, "magnetic_order": "none"}, "repeats": [{"of": "the analysis of the shells", "report": ["Our own script projected VASP's r²SCAN states of our DFT code's structure on free atoms' orbitals, made orthogonal by Löwdin's method, so counts and shares are approximate.", "Filled states per atom, of the shells that this analysis covers, with their centre, and in brackets their mean energies around the 10% and the 90% mark: Hf 5d, 3.1 electrons at −2.38 eV (−6.61 to −0.49); Zr 4d, 3.2 electrons at −2.44 eV (−6.11 to −0.52); Ni 3d, 8.9 electrons at −2.02 eV (−3.28 to −1.02); Bi 6s, 1.6 electrons at −11.28 eV (−11.76 to −8.62); Bi 6p, 3.7 electrons at −2.88 eV (−5.09 to −0.74); Sb 5s, 1.5 electrons at −10.04 eV (−10.42 to −6.79); Sb 5p, 3.7 electrons at −3.43 eV (−5.17 to −0.87).", "Energies are from the valence-band top, and states are counted down to −12 eV, or −17 for Hf 5d, Zr 4d, Bi 6s, Bi 6p, Sb 5s and Sb 5p. A shell may have gaps between its marks, and a little weight in a distant band can pull either one far out."]}, {"of": "the analysis of the band edges", "report": ["Our own script projected VASP's r²SCAN states of our DFT code's structure on free atoms' orbitals, made orthogonal by Löwdin's method, so counts and shares are approximate.", "States within 0.3 eV of the valence-band top: 38% Zr 4d, 24% Bi 6p, 15% Ni 3d, 11% Hf 5d, 4% Sb 5p and 8% in other orbitals. The highest filled state itself is 41% Zr 4d, 38% Bi 6p, 12% Ni 3d and 9% in other orbitals.", "States within 0.3 eV of the conduction-band bottom: 39% Ni 3d, 30% Zr 4d, 11% Sb 5p, 7% Hf 5d, 6% Bi 6p, 2% Bi 6s and 6% in other orbitals. The lowest empty state itself is 47% Ni 3d, 24% Zr 4d, 12% Sb 5p, 5% Bi 6s, 1% Sb 5s and 10% in other orbitals.", "The analysis covers only Hf 5d, Zr 4d, Ni 3d, Bi 6s, Bi 6p, Sb 5s and Sb 5p, so any other shell, such as the s of Hf, Zr and Ni, counts among the other orbitals, however large its part."]}], "notes_on_the_results": {"notes": ["Energies are from the valence-band top, and states are counted down to −12 eV, or −17 for Hf 5d, Zr 4d, Bi 6s, Bi 6p, Sb 5s and Sb 5p. A shell may have gaps between its marks, so its centre is a mean and needn't be a level. Weight in a distant band can pull a mark far out, and the centre too."]}, "run_times": {"this_property": ["Our DFT code, r²SCAN single point with density of states (11 atoms, 6×6×6 k-mesh, 10×10×10 k-mesh for the density of states): 38 s on 16 vCPUs (AMD EPYC)."]}}